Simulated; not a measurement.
{"formula": "SrYAuTe2S", "space_group": "Cmcm", "property": "spin–orbit splittings at the band edges", "method": {"name": "r²SCAN with spin–orbit coupling", "program": "dft", "known_error": "In our tests on 11 semiconductors with no atom heavier than tellurium, r²SCAN's split-off energies were typically 5% under the measured ones (in Carrier and Wei, arXiv:cond-mat/0403409), while its gaps are usually too narrow, and its spin splittings have had only one test against measurement (Sakano et al., arXiv:1205.3005)."}, "notes": ["The bands, and so the gap, were made self-consistent with spin–orbit coupling, with no atom moved.", "The crystal has an inversion, which with time reversal keeps every level twofold, so no band's spins are split.", "Coordinates of k are in the reciprocal axes of the conventional cell.", "The remaining notes are on the crystal's structure and ground state.", "Without spin–orbit coupling, a narrow gap in r²SCAN+rVV10 of a compound of Sb, Te, Hg or Tl can be too wide as well as too narrow."], "values": {"r²SCAN_gap_without_the_coupling_eV": 1.02, "r²SCAN_gap_with_the_coupling_eV": 0.95, "valence_top_at": "Γ", "conduction_bottom_at": "zone-boundary point k = (0, 1, 0)", "valence_spin_splitting_meV": 0, "valence_spin_splitting_coefficient_α_eV_Å": 0, "conduction_spin_splitting_meV": 0, "conduction_spin_splitting_coefficient_α_eV_Å": 0}, "structure": {"cell": {"a": 4.285, "b": 14.453, "c": 10.531}, "sites": [["Sr", "4c", 0, 0.273, 0.25], ["Y", "4a", 0, 0, 0], ["Au", "4c", 0, 0.5203, 0.25], ["Te", "8f", 0, 0.3512, 0.5578], ["S", "4c", 0, 0.9234, 0.25]], "relaxed_in": "r²SCAN+rVV10", "starting_structure": "a calculated one from the Open Quantum Materials Database"}, "ground_state": {"method": "r²SCAN+rVV10", "program": "dft", "energy_above_hull_meV_per_atom": 98, "magnetic_order": "none"}, "notes_on_the_results": {"notes": ["Without the coupling, neither edge is a threefold level that lies clear of the other bands, so no split-off energy is given."]}, "run_times": {"this_property": ["r²SCAN single point, 2 runs (12 atoms): 11 s (48 k-points) and 20 s (144 k-points) on 4 vCPUs (AMD EPYC).", "r²SCAN single point with band energies (12 atoms, 48 k-points, bands at 52 k-points): 11 s on 16 vCPUs (AMD EPYC).", "r²SCAN single point with band energies (12 atoms, 48 k-points, bands at 8 k-points): 13 s on 4 vCPUs (AMD EPYC).", "r²SCAN+SOC single point with band energies (12 atoms, 48 k-points, with a search for the band edges over many further k-points): 20 s on 16 vCPUs (AMD EPYC).", "Together these used 11 vCPU-minutes."]}}